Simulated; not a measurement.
{"formula": "TbCrO4", "space_group": "I4_122", "property": "electric field gradients and quadrupole couplings", "method": {"name": "r²SCAN+U (U = 1 eV on Cr)", "program": "our DFT code", "known_error": "In our tests on 74 crystals, none a known magnet or with a U, 83 quadrupole couplings lay typically 10% from the measured ones, but small ones can be far off, and in four salts with nearly degenerate d orbitals Fe's Mössbauer splittings were mostly 1.6 to 3 times too large."}, "notes": ["The gradients are for atoms at rest. Vzz is the tensor's principal value of largest size. A coupling is the size of eQVzz/h, for the isotope's tabulated quadrupole moment Q (Stone, IAEA, INDC(NDS)-0833, 2021).", "The gradients are those of the magnetic state, whose order, uneven filling of the orbitals or slight distortion can give a site a gradient or an asymmetry that the structure's symmetry forbids. Where it makes a site's atoms differ, the largest is given. An NQR line leaves out the hyperfine field of that order, which would split it.", "Any hyperfine field from the 4f moments of Tb is left out.", "The remaining notes are on the crystal's structure and ground state.", "Tb is calculated as trivalent, with its 4f electrons held in the core, so their moment and levels are left out. Its PAW file is pslibrary's, regenerated with an added f projector that was set by agreement with VASP.", "Tb's filled 4f level can really lie above the anions' bands, and narrow the gap greatly.", "r²SCAN+U can choose the wrong magnetic order, or give one to a crystal that really has none.", "With a U, an order of the d orbitals can distort a crystal far more than it really does."], "caution": "Some of these results are doubtful; see the notes after them.", "values": {"sites": {"Tb": {"Vzz_1e21_V_per_m2": null}, "Cr": {"Vzz_1e21_V_per_m2": 10.5, "asymmetry": 0.2, "isotope": "53Cr", "quadrupole_coupling_size_MHz": 37.9, "highest_NQR_line_MHz": 19.1}, "O": {"Vzz_1e21_V_per_m2": -4.29, "asymmetry": 0.96, "Vzz_axis": "at 86° to its shortest bond (to Cr)", "isotope": "17O", "quadrupole_coupling_size_MHz": 2.65, "highest_NQR_line_MHz": 0.707}}}, "structure": {"cell": {"a": 7.14, "c": 6.255}, "sites": [["Tb", "4a", 0, 0, 0], ["Cr", "4b", 0, 0, 0.5], ["O", "16g", 0.005, 0.6822, 0.9235]], "relaxed_in": "r²SCAN+U (U = 1 eV on Cr)", "starting_structure": "a measured one from the Crystallography Open Database"}, "ground_state": {"method": "r²SCAN+U", "program": "our DFT code", "energy_above_hull_meV_per_atom": 0, "magnetic_order_without_4f_moments": "ferromagnetic"}, "notes_on_the_results": {"notes": ["In 10²¹ V/m², Vzz comes out as +4.48 (asymmetry 0.77) at Tb. That isn't given as a value, since the 4f electrons are frozen as a round shell, which leaves out their own gradient.", "By Löwdin's projections, O's p orbital along the axis of Vzz holds 1.71 electrons, and the two across it 1.57 each on average. These counts move charge from anions to cations, so they compare only between sites with like neighbours, and to about 0.03 electron. In our tests an imbalance of under 0.2 electron followed the gradient poorly.", "Where the asymmetry is near 1, Vzz's sign and axis say little.", "The remaining notes are on the crystal's structure and ground state.", "The crystal's structure is within 0.1 Å of space group I4_1/amd.", "The crystal's relaxation began in space group I4_1/amd with 12 atoms in the primitive cell, and didn't keep that symmetry.", "The electrons with a U may settle in several states, and this is the lowest that a search found in this cell.", "In our tests on oxides of tetravalent or pentavalent Cr, so narrow a gap in r²SCAN with a U was typically a quarter of HSE06's. So it may be several times too narrow, though the only one that we could set against measurement was too wide."]}, "run_times": {"this_property": ["Our DFT code, r²SCAN+U single point with electric field gradients (12 atoms, 256 k-points, spin-polarised): 50 s on 4 vCPUs (AMD EPYC).", "Our DFT code, r²SCAN+U single point (12 atoms, 256 k-points, spin-polarised): 47 s on 4 vCPUs (AMD EPYC).", "Together these used 6.5 vCPU-minutes."]}}